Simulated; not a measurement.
{"title": "Diffusion of La through MoP, by Mo vacancies", "series": ["Guests in MoP, on the Mo site", "La in conducting borides, oxides and phosphides, on a metal's site"], "method": "Plane-wave PAW DFT in our DFT code, in a neutral periodic cell of the ideal crystal, of fixed size, at 0 K, with no zero-point energy or spin–orbit coupling. The learned potentials PET-MAD-S 1.6 and PET-OMat-S 1.0 proposed starting structures, and give none of the values. r²SCAN relaxed them with quicker settings: a 2×2×2 k-mesh, a smearing of 0.2 eV, coarser grids, larger cores for a host's late metals, and plane waves that fade out around 390 eV. r²SCAN's energies are single points at those structures, on a 5×5×5 mesh (interpolated from a coarser one) with that cutoff at 450 eV and a search for lower electronic and magnetic states, and are extrapolated from a smearing of 0.1 eV to none. PBEsol, RPBE and optB86b-vdW gave single points on the coarse mesh, with spin only where r²SCAN has moments and with those structures stretched to each one's own lattice, and take r²SCAN's correction for the mesh.", "search": "As the barrier was high, each potential led a search of its own. In the one that is kept, the potential found 11 forms and tried 84 paths between them. Over both, r²SCAN made 44 relaxations, screened the saddles that could matter by single points, and made 34 climbing-image elastic bands, from bent starts. No saddle's vibrations were calculated. The search allows one vacancy, within 5.8 Å of the guest, and at most one host atom on a wrong site, so it leaves out clusters of vacancies. This is diffusion through the perfect lattice, while in a real film grain boundaries are often much faster.", "definitions": "The migration barrier is the highest saddle of the lowest path found on which the guest can travel without end, over the defect's lowest form. The pair has to travel as a whole, so the vacancy must also get round the guest, or leave it and come back. A binding energy is positive where the two attract. The activation energies are the highest saddle over the lone guest on its site, with and without the cost of making the vacancy, and hold at low temperature while few guests are paired. But where a vacancy costs less than the binding energy, most guests on these sites are paired in equilibrium, so the one with equilibrium vacancies counts from the pair, and equals the migration barrier. Clusters aren't allowed for. A guest that prefers another sort of site has to pay that difference too. A removed host atom goes to a reservoir at either of two limits. Each is where the host meets that pure element (body-centred cubic Mo; black P) or, if that comes first, where the other element's vacancies cost nothing. Each method has its own limits, which are named as in r²SCAN. These are outer bounds, which ignore antisites, the host's other compounds and any that the guest would form. A relaxation volume is by how much the defect would swell the crystal at a fixed shape (which the bulk modulus also assumes), and directions are on the conventional cell's three axes.", "known_errors": "Against measurements, the main method's activation energies with equilibrium vacancies, taken at a pure element's chemical potential or midway between the two and not at these records' narrower limits, were 51% off on average (2.25 eV, and at worst 101% too high, for Mo in MoSi₂) for 10 cases in TiC, ZrC, NbC, NiAl, MoSi₂, TiSi₂, CoSi₂ and TiN, and 9 were too high. That misses our mark for the values. The other functionals erred alike. The cell's size and the search's limits explain a part. The rest, which wasn't tested, is probably that real samples are off stoichiometry, and diffuse by clusters of defects or along boundaries. So diffusion in a real film may be many decades faster. The barrier wasn't checked apart from the other terms. In tests, a final mesh 1.6 times as dense moved 9 barriers by 0.01 eV on average (0.4% of their size, and 0.03 eV at most), and 21 vacancies' formation energies by 0.03 eV on average (1.4% of their size, and 0.13 eV at most). Cells of twice the size moved 14 barriers by 0.09 eV on average (3.0% of their size, and 0.39 eV at most), and 12 vacancies' formation energies by 0.07 eV on average (2.3% of their size, and 0.29 eV at most). VASP in our DFT code's place moved 7 barriers by 0.01 eV on average (0.3% of their size, and 0.02 eV at most), and 4 vacancies' formation energies by 0.01 eV on average (0.3% of their size, and 0.02 eV at most). The search can miss a lower path or form. Of 53 routes that a test searched again, twice as hard and with other potentials, 4 ended with a saddle or a resting form over 0.1 eV lower, and 2 with one that much higher, by up to 23% of the barrier. Binding energies are less sure in proportion. The denser mesh moved 7 of them by 0.03 eV on average (9% of their size, and 0.06 eV at most), and the larger cells moved 10 by 0.04 eV (10%, and 0.14 eV at most).", "doubts": ["Some of these results are doubtful; see the notes after them."], "host": {"name": "MoP", "structure": "WC type", "space_group": "P-6m2 (187)", "r²SCAN lattice constants, Å": [3.236, 3.236, 3.181], "r²SCAN bulk modulus, GPa": 233, "supercell": "128 sites, at least 12.73 Å from their images", "formation energy, eV per atom": {"r²SCAN": -0.71, "PBEsol": -0.76, "RPBE": -0.63, "optB86b-vdW": -0.69}, "r²SCAN mean Bader charges, e": {"Mo": 0.81, "P": -0.81}, "r²SCAN chemical potentials, in eV from the pure elements'": {"Mo-rich": {"Mo": 0.0, "P": -1.41}, "P-rich": {"Mo": -1.41, "P": 0.0}}}, "values": {"migration barrier, eV": {"r²SCAN": 4.04, "PBEsol": 4.14, "RPBE": 3.82, "optB86b-vdW": 3.97}, "vacancy's formation energy, eV": {"against pure Mo": {"r²SCAN": 2.31, "PBEsol": 2.41, "RPBE": 2.08, "optB86b-vdW": 2.24}, "Mo-rich": {"r²SCAN": 2.31, "PBEsol": 2.41, "RPBE": 2.08, "optB86b-vdW": 2.24}, "P-rich": {"r²SCAN": 0.9, "PBEsol": 0.88, "RPBE": 0.82, "optB86b-vdW": 0.87}}, "activation energy with equilibrium vacancies, eV": {"Mo-rich": {"r²SCAN": 5.79, "PBEsol": 6.06, "RPBE": 5.37, "optB86b-vdW": 5.72}, "P-rich": {"r²SCAN": 4.38, "PBEsol": 4.53, "RPBE": 4.12, "optB86b-vdW": 4.35}}, "binding energy of the lowest pair, eV": {"r²SCAN": 0.56, "PBEsol": 0.49, "RPBE": 0.52, "optB86b-vdW": 0.49}, "activation energy at a fixed concentration of vacancies, eV": {"r²SCAN": 3.48, "PBEsol": 3.65, "RPBE": 3.3, "optB86b-vdW": 3.48}, "r²SCAN binding energy of a pair 5.6 Å apart, partly with the quicker settings, eV": 0.07, "the path's highest hop that moves the guest": {"in which": "the guest moves 2.77 Å", "its top over the lowest pair, eV": {"r²SCAN": 1.16, "PBEsol": 1.27, "RPBE": 1.17, "optB86b-vdW": 1.23}}, "directions": "That barrier is for travel within the (0 0 1) plane or any equivalent. A vacancy that goes further than 5.8 Å from the guest wasn't tried, and might open more directions at that barrier.", "migration barrier in all three dimensions (an upper bound), eV": {"r²SCAN": 5.11, "PBEsol": 5.23, "RPBE": 4.83, "optB86b-vdW": 5.08}, "agreement": "r²SCAN, PBEsol, RPBE and optB86b-vdW put the migration barrier from 3.82 to 4.14 eV, a spread of 8% of r²SCAN's value."}, "rates": {"about": "Each is log₁₀ of a rate in s⁻¹, as ν exp(−E/kT) with that functional's energy. ν is 4.2 THz, the frequency in a sine-shaped well of the limiting hop's r²SCAN height, length and mass. That leaves out the entropy and the number of equivalent hops, which can add two or more decades, and an error of 0.1 eV is 0.75 decades at 400 °C.", "one pair's passages over the highest saddle": {"100 °C": {"r²SCAN": -42.0, "PBEsol": -43.3, "RPBE": -39.0, "optB86b-vdW": -41.0}, "400 °C": {"r²SCAN": -17.7, "PBEsol": -18.4, "RPBE": -16.0, "optB86b-vdW": -17.1}, "800 °C": {"r²SCAN": -6.4, "PBEsol": -6.8, "RPBE": -5.3, "optB86b-vdW": -6.0}}}, "the lowest form, in r²SCAN": {"form": "The guest is on a site of Mo, 0.23 Å from its centre. Empty site: Mo (3.0 Å from the guest).", "guest's nearest atoms' distances, Å": {"P": [2.63, 2.63, 2.66, 2.66, 2.74, 2.74], "Mo": [3.23, 3.24, 3.24, 3.27, 3.39, 3.4]}, "guest's Bader charge, e": 1.34, "guest's Bader volume, Å³": 17.4, "guest's moment, μB": 0.0, "relaxation volume, Å³": 17.9, "atoms around the guest (x y z from it, Å)": "P 1.54 -1.14 1.81; P 1.54 -1.14 -1.81; P -0.23 2.01 1.73; P -0.23 2.01 -1.73; P -1.92 -0.99 1.69; P -1.92 -0.99 -1.69; Mo 1.40 2.91 0.00; Mo -0.22 -0.04 3.23; Mo -0.22 -0.04 -3.23; Mo 1.43 -2.94 0.00; Mo -1.87 2.83 0.00; Mo -1.86 -2.85 0.00; Mo -3.49 -0.03 0.00"}, "the highest saddle, in r²SCAN": {"on a hop in which": "an atom of Mo moves 3.4 Å", "that atom's nearest atoms' distances, Å": {"P": [2.3, 2.36, 2.45, 2.59, 2.65, 2.98], "Mo": [2.55]}, "guest's nearest atoms' distances, Å": {"P": [2.66, 2.67, 2.69, 2.69, 2.69, 2.7], "Mo": [3.17, 3.23, 3.29, 3.32, 3.32, 3.42, 3.43]}, "guest's Bader charge, e": 1.35, "guest's Bader volume, Å³": 17.6, "guest's moment, μB": 0.01, "relaxation volume, Å³": 23.8, "atoms around the guest (x y z from it, Å)": "P 1.41 -0.94 2.05; P 1.72 -0.93 -1.83; P -1.85 -0.92 -1.72; P -0.15 2.09 1.69; P -0.12 2.08 -1.71; P -1.89 -0.92 1.70; Mo 2.86 -1.33 0.31; Mo -0.12 0.08 -3.23; Mo -0.26 0.14 3.27; Mo -1.81 -2.78 0.00; Mo 1.49 2.97 -0.02; Mo -3.42 0.07 -0.01; Mo -1.77 2.93 -0.01"}, "path": {"about": "Energies here are r²SCAN's with the quicker settings, over form A, which is the lowest with the final ones. These hops can be repeated without end, and each round advances the guest by 2.8 Å along [1 -1 0] on average.", "forms": {"A": {"energy, eV": 0.0, "form": "The guest is on a site of Mo, 0.23 Å from its centre. Empty site: Mo (3.0 Å from the guest)."}, "B": {"energy, eV": 3.65, "form": "The guest is on a site of Mo, 0.28 Å from its centre. Empty or shared sites: Mo (3.0 Å from the guest), Mo (5.3 Å from the guest). An atom of Mo (4.2 Å from the guest) lies off the sites, 2.27 Å from an atom of P."}, "C": {"energy, eV": 0.64, "form": "The guest is on a site of Mo, 0.01 Å from its centre. Empty site: Mo (5.6 Å from the guest)."}}, "hops": [{"from": "A", "to": "B", "in which": "an atom of Mo moves 1.71 Å", "top, eV": 3.96}, {"from": "B", "to": "C", "in which": "an atom of Mo moves 1.57 Å", "top, eV": 3.82}, {"from": "C", "to": "B", "in which": "an atom of Mo moves 1.57 Å", "top, eV": 3.82}, {"from": "B", "to": "A", "in which": "an atom of Mo moves 1.71 Å", "top, eV": 3.96}, {"from": "A", "to": "A", "in which": "an atom of Mo moves 3.4 Å", "top, eV": 3.96}, {"from": "A", "to": "A", "in which": "the guest moves 2.77 Å", "top, eV": 1.13}]}, "notes_on_the_results": {"doubts": ["The final run for another saddle fell 0.11 eV into another electronic or magnetic state, and the atoms weren't relaxed again.", "A host atom's hop limits the path, and atoms can take wrong sites well under its top. Cycles with two host atoms on wrong sites weren't tried, so the barrier is an upper bound."]}, "run_times": ["r²SCAN relaxation of the perfect supercell, in our DFT code (128 atoms): 72 s on 16 vCPUs (AMD EPYC).", "r²SCAN single points at the full cutoff, on the fine mesh with a search for lower electronic states, and on the coarse mesh, in our DFT code (128 atoms): 1,116 s on 16 vCPUs (Intel Xeon).", "single points in PBEsol, RPBE, optB86b-vdW, in our DFT code, 2 runs (127 to 128 atoms): 131 to 164 s each on 8 vCPUs (AMD EPYC).", "relaxations of a reference crystal or molecule in each functional, in our DFT code, 8 runs (1 to 8 atoms): 5 to 62 s each on 8 vCPUs (AMD EPYC).", "a search for forms and paths with the learned potential PET-OMat-S 1.0, which only proposes structures (127 atoms): 376 s on 8 vCPUs (Intel Xeon).", "a stretch of the search for the lowest path, which is many r²SCAN relaxations and elastic bands, in our DFT code, 2 runs (127 atoms): 395 to 639 s each on one H100.", "a search for forms and paths with the learned potential PET-MAD-S 1.6, which only proposes structures (127 atoms): 1,181 s on 8 vCPUs (Intel Xeon).", "r²SCAN single points at the full cutoff, on the fine mesh with a search for lower electronic states, and on the coarse mesh, in our DFT code, 8 runs (127 to 128 atoms): 38 to 68 s each on one H100.", "single points in PBEsol, RPBE, optB86b-vdW, in our DFT code, 2 runs (127 to 128 atoms): 15 to 126 s each on one H100.", "a search for single sites' forms with the learned potential PET-OMat-S 1.0, which only proposes structures, 2 runs (127 to 128 atoms): 42 to 412 s each on 4 vCPUs (AMD EPYC, Intel Xeon).", "r²SCAN relaxations of one site, in our DFT code, 2 runs (127 to 128 atoms): 73 to 136 s each on 8 vCPUs (AMD EPYC, AMD EPYC 9755).", "r²SCAN single points at the full cutoff, on the fine mesh with a search for lower electronic states, and on the coarse mesh, in our DFT code (127 atoms): 407 s on 32 vCPUs (AMD EPYC)."]}